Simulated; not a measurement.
{"formula": "MgMnVF6", "space_group": "P4_2nm", "property": "Bader charges", "method": {"name": "r²SCAN+U (U = 1.7 eV on Mn and 1 eV on V), with Bader's analysis of the density", "program": "our DFT code", "known_error": "In our tests on over 100 crystals, our DFT code's and VASP's mean charges of an element differed by 0.01 e in the median, and by about 0.3 e at most, in perchlorates, where our DFT code's match a calculation with all the electrons."}, "notes": ["A Bader charge is not an oxidation state: in a salt it's usually smaller, and in an alloy it also counts how the atoms share the space.", "Our own script averages the atoms' charges, and gives any maximum of the density on a bond between two like atoms of a non-metal or metalloid to those atoms.", "The remaining notes are on the crystal's structure and ground state.", "In our tests on five chlorides and bromides, the gap in r²SCAN with a U was up to 1.5 eV too narrow. We have tested no fluoride, whose gap may be several eV too narrow.", "r²SCAN+U can choose the wrong magnetic order, or give one to a crystal that really has none."], "values": {"mean_charges_e": {"Mg": 1.8, "Mn": 1.66, "V": 1.63, "F": -0.85}, "mean_basin_volumes_Å3": {"Mg": 4.5, "Mn": 10.0, "V": 10.5, "F": 14.1}}, "structure": {"cell": {"a": 4.783, "c": 9.566}, "sites": [["Mg", "2a", 0, 0, 0], ["Mn", "2a", 0, 0, 0.3334], ["V", "2a", 0, 0, 0.6658], ["F", "4c", 0.1897, 0.1897, 0.8395], ["F", "4c", 0.1932, 0.1932, 0.1576], ["F", "4c", 0.2057, 0.2057, 0.5018]], "relaxed_in": "r²SCAN+U (U = 1.7 eV on Mn and 1 eV on V)", "starting_structure": "a calculated one from the Alexandria database"}, "ground_state": {"method": "r²SCAN+U", "program": "our DFT code", "energy_above_hull_meV_per_atom": 5, "magnetic_order": "ferrimagnetic"}, "run_times": {"this_property": ["Our DFT code, r²SCAN+U single point with Bader charges (18 atoms, 200 k-points, spin-polarised): 42 s on 16 vCPUs (AMD EPYC)."]}}